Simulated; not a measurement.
{"formula": "HgF2", "space_group": "Fm-3m", "property": "relaxed structure and ground state", "method": {"name": "vdW-DF2", "program": "VASP 6.6.1", "in_general": "The crystal is relaxed with density functional theory in VASP, a plane-wave PAW code, using vdW-DF2, a nonlocal van der Waals functional, with spin. DFT starts from a learned potential's guess (PET-MAD or PET-OMat) where that lies near the starting structure, and from the starting structure too where the guess goes far. A few collinear magnetic orders are tried wherever a moment survives, and the relaxation keeps the starting symmetry unless such an order lowers it. All this is at 0 K, for perfectly ordered crystals, without zero-point energy, spin–orbit coupling or a Hubbard U. VASP gives the energies, forces and stresses, and our own optimiser moves the atoms and the cell, with the stress corrected for the finite cutoff."}, "values": {"volume_Å3_per_atom": 15.73, "density_g_per_cm3": 8.4, "formation_energy_eV_per_atom": -1.488, "band_gap_eV": 0.84, "least_direct_gap_eV": 0.84, "magnetic_order": "none"}, "structure": {"cell": {"a": 5.736}, "sites": [["Hg", "4a", 0, 0, 0], ["F", "8c", 0.25, 0.25, 0.25]], "relaxed_in": "vdW-DF2", "starting_structure": "a measured one from the Crystallography Open Database", "before_relaxation": {"space_group": "Fm-3m", "cell": {"a": 5.54}, "sites": [["Hg", "4a", 0, 0, 0], ["F", "8c", 0.25, 0.25, 0.25]]}}, "measured": ["Measured at an unlisted temperature: a = 5.540 Å (Ebert and Woitinek, Zeitschrift für anorganische und allgemeine Chemie, 1933; COD 1010580). Cells that old were often given in kX units, and so may be 0.2% too short. The relaxed volume is 11.0% larger."], "notes_on_the_results": {"notes": ["Relaxed HgF₂: space group Fm-3m, 3 atoms in the primitive cell, 15.73 Å³ per atom, 8.40 g/cm³", "Neighbours: Hg has 8 F at 2.48 Å [HgF₈ cube]. F has 4 Hg at 2.48 Å.", "Formation energy: −1.488 eV per atom, from fcc Hg (space group Fm-3m, not its usual form) and F₂ molecules.", "Magnetism: no moments survive from a start with parallel spins.", "Band gap (vdW-DF2): 0.84 eV, direct, at Γ."]}, "run_times": {"this_calculation": ["VASP, vdW-DF2 single point, 2 runs (3 atoms): 12 s (5×5×5 k-mesh, spin-polarised, light settings) and 15 s (8×8×8 k-mesh) on 16 vCPUs.", "The learned potential PET-OMat, finite-difference Hessian to precondition DFT's relaxation, 2 runs (3 atoms): 12 to 15 s each on 4 vCPUs (Intel Xeon).", "VASP, vdW-DF2 relaxation, 2 runs (3 atoms, 3 steps): 32 s (432 k-points) and 43 s (6×6×6 k-mesh) on 16 vCPUs.", "VASP, vdW-DF2 single point with band energies (3 atoms, 432 k-points, bands at 111 k-points): 23 s on 16 vCPUs (Intel Xeon).", "Together these used 35 vCPU-minutes."]}}